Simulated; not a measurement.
{"title": "Infrared bands before and after a step. AsH₃(g) + H* → AsH₂* + H₂(g), at a surface Ge atom on H-covered Ge(111)", "sort": "exchange with a surface group", "process": "epitaxy on Ge from the vapour, or its doping, pretreatment or contamination", "equation": "AsH₃(g) + H* → AsH₂* + H₂(g)", "surface": "H-covered Ge(111): unreconstructed. Each dangling bond bears H. The site is a surface Ge atom. In the equation, * marks a group on the surface.", "molecules": ["arsine"], "series": [{"series": "exchange with a surface group, as the reaction changes (crystal: Ge; face: (111); cover of the other sites: H; at a surface Ge atom)", "what_changes": "the reaction", "here": "AsH₃(g) + H* → AsH₂* + H₂(g)"}, {"series": "exchange with a surface group, as the crystal changes (reaction: AsH₃(g) + H* → AsH₂* + H₂(g); face: (111); cover of the other sites: H)", "what_changes": "the crystal", "here": "Ge, at a surface Ge atom"}, {"series": "exchange with a surface group, as the face changes (reaction: AsH₃(g) + H* → AsH₂* + H₂(g); crystal: Ge; cover of the other sites: H; at a surface Ge atom)", "what_changes": "the face", "here": "(111)"}], "method": {"structures": "The slab has 8 atomic layers, and was built at the bulk's r²SCAN+rVV10 lattice constants. Its lowest two layers are held, as is the underside's ending of H. The top's reconstruction and cover were chosen, and weren't tested against others. A learned potential (or in a few steps a rule) proposed the step's product, and r²SCAN+rVV10 in our DFT code relaxed it and the surface before the step. Lower forms may exist. The periodic cell is 12.00 by 12.00 Å at 120°, with about 10 Å of vacuum along z. For this record each method relaxed all but the 27 held atoms again, in that same cell, by our quasi-Newton optimiser on VASP's forces, to 0.015 eV/Å unless a doubt says otherwise.", "dft": "Plane-wave PAW DFT in VASP 6.6.1, with a cutoff of 520 eV, a 2×2 mesh of k-points shifted from Γ by 0.5 and 0.5 of a step, Gaussian smearing of 0.02 eV, a dipole correction, and no spin unless a note says so. The slab's Ge has no semicore shells, but for some or all of the atoms that move. A value is r²SCAN+rVV10's unless it names another method.", "vibrations": "Each method's force constants are from central differences of its forces, at ±0.03 Å, or ±0.015 Å for an H on C, N, O, F or another H. Only the atoms whose positions are listed move: the added and the reacting groups, some other groups whose bond to H the step stretches, shortens or turns, and some of the atoms that hold them. The others are held in place, and atoms that a translation of the slab relates share their constants.", "bands": "A band gathers nearby modes with one assignment, and gives their summed intensity and their mean wavenumber, weighted by the intensities of r²SCAN+rVV10's modes. Another method's modes, and those with every moving H replaced by D, are matched by overlap, and left out where that is poor. Modes under 300 cm⁻¹ aren't given, nor the slab's own, nor most that are dark because like groups move out of phase. A band's coupling is the kinetic energy that the held neighbours would have as free masses, as a share of its own. It's stated from 4%, where the band is less sure, and the band is left out from 8%, or from 30% for a ligand's own motion. Some that are given still lie among the slab's own phonons, and would mix with them.", "assignments": "Our code makes the assignments, by each bond's share of the potential energy and the bends' kinetic energies. Shares are rough for bends, and for bonds in a ring or a bridge, so a name with a share under half is unsure too. “On” lists a group's bonded neighbours, and a dash says nothing of a bond's order. Symmetric and antisymmetric compare a bridge's bonds to like atoms, and otherwise the like bonds of the atom that is named first. A force constant is the Cartesian one between the bond's two atoms, along the bond, and not a valence one.", "intensities": "An intensity is the usual double-harmonic one, per mole of cells, for only the named directions of the field. The normal one is from the slope of the whole cell's dipole, so it includes the slab's screening, and is that for a field in the vacuum. That slope is found from the forces in fields of ±0.1 V/Å. No in-plane one is given for a structure with spin, a gap under 0.5 eV or Born charges that failed our checks, where a band that looks weak may be strong for a field along the surface.", "anharmonicity": "“With anharmonicity” is an estimate for stretches of H, which takes each bond as a Morse oscillator whose exponent is from DFT's forces at ±0.06 Å, with one exponent for all of a carbon's H. It's rough for hydrogen-bonded groups."}, "known_errors": ["Against 31 measured bands of groups on semiconductors, r²SCAN+rVV10's wavenumbers (with anharmonicity for stretches of H, and otherwise harmonic) are a median 0.6% off, or 12 cm⁻¹, with 12 too high. 30 are within 6%, and the worst is 7% off. Of 23 differences of 20 cm⁻¹ or more between like bands, 23 have the right sign, and their median error is 30%. That passed our marks, which were a median of 2.5%, nine in ten within 6%, four signs in five, and differences to 50%.", "Intensities weren't checked on surfaces. In 21 measured bands of 8 small gases, r²SCAN+rVV10's are a median 18% off, and lie between 0.7 and 1.6 times the measured ones, which are themselves unsure by 10 to 20%.", "On 10 structures, letting one more shell of atoms move moved the bands above 1200 cm⁻¹ by a median of under 0.1% (at most 0.9%), and moved or split the lower ones by a median 0.7% (at most 7.4%). The former's intensities of over 10 km/mol changed by a median of under 1% (at most 87%).", "On 10 structures, a cutoff of 800 eV with finer grids (or on a metal a finer k-mesh and semicore shells) moved the bands above 1200 cm⁻¹ by a median 0.4% (at most 0.9%), and moved or split the lower ones by a median 0.2% (at most 2.1%). The former's intensities of over 10 km/mol changed by a median 3% (at most 25%).", "Wavenumbers are unscaled, and are for this one structure at rest, with its periodic images moving in phase. Overtones, Fermi resonances, line widths, temperature, other conformers and sites, and coupling to groups that are held are all left out."], "before_the_step": {"moving_atoms": "GeH", "modes_given": "3 of 6", "bands": [{"assignment": "Ge–H stretch of GeH on three Ge", "at": "Ge5", "modes": 1, "harmonic_per_cm": {"r²SCAN+rVV10": 2044, "rev-vdW-DF2": 1950, "PBEsol": 1984}, "with_anharmonicity_per_cm": 1962, "harmonic_with_D_per_cm": 1455, "bond_Å": {"r²SCAN+rVV10": 1.545, "rev-vdW-DF2": 1.56, "PBEsol": 1.553}, "force_constant_eV_per_Å2": 14.6}, {"assignment": "bend of GeH on three Ge", "at": "Ge5", "modes": 2, "harmonic_per_cm": {"r²SCAN+rVV10": 571, "rev-vdW-DF2": 531, "PBEsol": 538}, "harmonic_with_D_per_cm": 408, "normal_intensity_km_per_mol": {"r²SCAN+rVV10": 0.0, "rev-vdW-DF2": 0.0, "PBEsol": 0.0}}], "agreement": "rev-vdW-DF2's wavenumbers lie a mean 5.8% below r²SCAN+rVV10's. PBEsol's wavenumbers lie a mean 4.4% below r²SCAN+rVV10's.", "positions_Å": "Ge5 2.01 5.77 16.88; H89 2.01 5.77 18.43"}, "after_the_step": {"moving_atoms": "GeAsH₂", "modes_given": "5 of 12", "bands": [{"assignment": "antisymmetric As–H stretch of AsH₂ on Ge", "at": "As91", "modes": 1, "harmonic_per_cm": {"r²SCAN+rVV10": 2164, "rev-vdW-DF2": 2076, "PBEsol": 2099}, "with_anharmonicity_per_cm": 2086, "harmonic_with_D_per_cm": 1541, "normal_intensity_km_per_mol": {"r²SCAN+rVV10": 0.0, "rev-vdW-DF2": 0.0, "PBEsol": 0.0}, "bond_Å": {"r²SCAN+rVV10": 1.523, "rev-vdW-DF2": 1.538, "PBEsol": 1.534}, "force_constant_eV_per_Å2": 16.6}, {"assignment": "symmetric As–H stretch of AsH₂ on Ge", "at": "As91", "modes": 1, "harmonic_per_cm": {"r²SCAN+rVV10": 2148, "rev-vdW-DF2": 2060, "PBEsol": 2083}, "with_anharmonicity_per_cm": 2070, "harmonic_with_D_per_cm": 1528, "normal_intensity_km_per_mol": {"r²SCAN+rVV10": 2.2, "rev-vdW-DF2": 1.5, "PBEsol": 1.4}, "bond_Å": {"r²SCAN+rVV10": 1.523, "rev-vdW-DF2": 1.538, "PBEsol": 1.534}, "force_constant_eV_per_Å2": 16.6}, {"assignment": "scissor of AsH₂ on Ge", "at": "As91", "modes": 1, "harmonic_per_cm": {"r²SCAN+rVV10": 972, "rev-vdW-DF2": 942, "PBEsol": 927}, "harmonic_with_D_per_cm": 692, "normal_intensity_km_per_mol": {"r²SCAN+rVV10": 1.0, "rev-vdW-DF2": 0.6, "PBEsol": 0.7}}, {"assignment": "rock of AsH₂ on Ge", "at": "As91", "modes": 1, "harmonic_per_cm": {"r²SCAN+rVV10": 616, "rev-vdW-DF2": 587, "PBEsol": 582}, "harmonic_with_D_per_cm": 441, "normal_intensity_km_per_mol": {"r²SCAN+rVV10": 0.0, "rev-vdW-DF2": 0.0, "PBEsol": 0.0}}, {"assignment": "wag of AsH₂ on Ge", "at": "As91", "modes": 1, "harmonic_per_cm": {"r²SCAN+rVV10": 588, "rev-vdW-DF2": 564, "PBEsol": 551}, "harmonic_with_D_per_cm": 424}], "agreement": "rev-vdW-DF2's wavenumbers lie a mean 4.0% below r²SCAN+rVV10's, and it agrees on the order of 1 of 1 pair of bands 20 to 200 cm⁻¹ apart. PBEsol's wavenumbers lie a mean 4.5% below r²SCAN+rVV10's, and it agrees on the order of 1 of 1 pair of bands 20 to 200 cm⁻¹ apart.", "positions_Å": "Ge5 2.01 5.77 16.89; As91 2.02 5.90 19.34; H93 0.90 4.88 19.44; H94 3.07 4.81 19.44"}, "difference_spectrum": {"about": "r²SCAN+rVV10's harmonic spectrum of the moving groups alone, after the step less before, for a field along the normal, with Gaussian lines 20 cm⁻¹ wide at half height. These are its largest peaks above 1040 cm⁻¹ that come from the bands given, each as the km/mol of one line of the same height. A band that only shifts makes a loss beside a gain, though one of the two can be too low or too weak to be listed. Gases aren't included. Nor are any groups that were held, whose intensities can change by as much or more, as an adsorbate screens or turns them.", "peaks": [{"per_cm": 2148, "mostly": "symmetric As–H stretch of AsH₂ on Ge"}, {"per_cm": 2044, "mostly": "Ge–H stretch of GeH on three Ge"}], "held_groups": "By PBEsol's forces in fields of ±0.1 V/Å, and with each bond as a local mode, the held bonds' stretches' summed normal intensity goes from 191 to 144 km/mol for 8 Ge–H."}, "run_times": ["r²SCAN+rVV10 relaxation in VASP, after a rough warm-up in PBEsol, 2 runs (90 to 92 atoms): 751 to 815 s each on 32 vCPUs (AMD EPYC).", "r²SCAN+rVV10 force constants and dipole derivatives by finite differences in VASP, after a rough warm-up in PBEsol, 2 runs (90 to 92 atoms): 3,423 to 9,020 s each on 32 vCPUs (AMD EPYC).", "r²SCAN+rVV10 forces in two fields along the normal in VASP, after a rough warm-up in PBEsol, 2 runs (90 to 92 atoms): 745 to 870 s each on 32 vCPUs (AMD EPYC).", "rev-vdW-DF2 relaxation in VASP, after a rough warm-up in PBEsol, 2 runs (90 to 92 atoms): 1,313 to 1,931 s each on 16 vCPUs (AMD EPYC).", "rev-vdW-DF2 force constants and dipole derivatives by finite differences in VASP, after a rough warm-up in PBEsol, 2 runs (90 to 92 atoms): 2,996 to 9,225 s each on 16 vCPUs (AMD EPYC, Intel Xeon).", "rev-vdW-DF2 forces in two fields along the normal in VASP, after a rough warm-up in PBEsol, 2 runs (90 to 92 atoms): 876 to 1,057 s each on 16 vCPUs (AMD EPYC, Intel Xeon).", "PBEsol relaxation in VASP, after a rough warm-up in PBEsol, 2 runs (90 to 92 atoms): 447 to 808 s each on 16 vCPUs (AMD EPYC).", "PBEsol force constants and dipole derivatives by finite differences in VASP, after a rough warm-up in PBEsol, 2 runs (90 to 92 atoms): 1,732 to 5,023 s each on 16 vCPUs (AMD EPYC).", "PBEsol Born charges by perturbation theory in VASP, after a rough warm-up in PBEsol, 2 runs (90 to 92 atoms): 2,462 to 2,503 s each on 16 vCPUs (AMD EPYC, Intel Xeon).", "PBEsol forces in two fields along the normal in VASP, after a rough warm-up in PBEsol, 2 runs (90 to 92 atoms): 489 to 1,409 s each on 16 vCPUs (AMD EPYC)."]}